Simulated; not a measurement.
{"formula": "Ba2Mg16Ag", "space_group": "R3m", "property": "orbital make-up of the electronic states", "method": {"name": "r²SCAN, with Löwdin's projections of the states", "program": "our DFT code", "known_error": "In our tests on 61 crystals, our DFT code and VASP agreed within 0.05 eV on a centre and 1 point on a share nine times in ten, but another choice of orbitals often changes a share by 10 to 60% of itself, and typically moves a centre by 0.1 eV, or by 0.3 for an early metal's d and 0.7 for a metal's p."}, "notes": ["Our DFT code projects the states on free atoms' orbitals, made orthogonal by Löwdin's method, and our own script averages over energy, so counts and shares are approximate.", "A shell's centre is the mean energy of the middle 80% of its filled states, over all its element's atoms, and its marks are the means around their 10% and 90% points. Its count includes its share of the bonds, so a formally empty shell has one too.", "Energies are from the Fermi level, and states are counted down to −12 eV, or −17 for Ba 5p. A shell may have gaps between its marks, so its centre is a mean and needn't be a level. Weight in a distant band can pull a mark far out, and the centre too.", "Densities of states are of both spins, and are converged to about 5%, except beside narrow peaks and in dips. Those at the Fermi level are averaged over about 0.1 eV, so beside a steep edge they take in its tail.", "The empty d shell of Ba is projected on for the shares, and not for the counts.", "The d shell of Ba is wide enough to take in part of the neighbours' states, so its weight at the Fermi level can be too high.", "These states are calculated without spin–orbit coupling, which would split Ba 5p."], "caution": "Some of these results are doubtful; see the notes after them.", "values": {"filled_shells": {"Ba 5p": {"electrons_per_atom": 6.0, "centre_eV": -13.77, "lower_mark_eV": -13.8, "upper_mark_eV": -13.7}, "Ag 4d": {"electrons_per_atom": 9.9, "centre_eV": -4.74, "lower_mark_eV": -4.9, "upper_mark_eV": -4.2}}, "states_at_the_fermi_level_per_eV_per_atom": 0.52, "mean_states_per_eV_per_atom_in_ranges_from_the_fermi_level": {"−1.5 to 0 eV": 0.48, "−0.3 to 0 eV": 0.53, "0 to 0.3 eV": 0.49, "0 to 1.5 eV": 0.39}, "shares_at_the_fermi_level_percent": {"Ba 5d": 27, "the rest": 73}, "states_at_the_fermi_level_per_eV_per_atom_of_its_element": {"Ba 5d": 1.33, "Ag 4d": 0.027}}, "structure": {"cell": {"a": 10.557, "c": 15.419}, "sites": [["Ba", "3a", 0, 0, 0], ["Ba", "3a", 0, 0, 0.3252], ["Mg", "3a", 0, 0, 0.5766], ["Mg", "9b", 0.1639, 0.8361, 0.8415], ["Mg", "9b", 0.168, 0.832, 0.15], ["Mg", "9b", 0.1702, 0.8298, 0.496], ["Mg", "18c", 0.0002, 0.2909, 0.6631], ["Ag", "3a", 0, 0, 0.7635]], "relaxed_in": "r²SCAN", "starting_structure": "a calculated one from the Alexandria database"}, "ground_state": {"method": "r²SCAN", "program": "our DFT code", "energy_above_hull_meV_per_atom": 28, "magnetic_order": "none"}, "notes_on_the_results": {"notes": ["Within 1.5 eV of the Fermi level the density of states, per eV and atom and averaged over about 0.1 eV, is highest (0.56) at −0.20 eV. It stays above half of that from −2.88 to +0.78 eV, which reaches beyond those 1.5 eV. Within 1.5 eV of the Fermi level it is lowest (0.28) at +0.80 eV.", "The rest of the states lies in shells that aren't named, such as most elements' outer s, or in no orbital, as between the atoms. At the Fermi level it is so large that the named shells are a poor description. Most metals' empty p shells aren't projected on, so their neighbours' counts and shares take in part of that weight."]}, "run_times": {"this_property": ["Our DFT code, r²SCAN single point with density of states, 2 runs (19 atoms, 5×5×5 k-mesh, 9×9×9 k-mesh for the density of states): 67 to 69 s each on 16 vCPUs (AMD EPYC).", "Of these, the runs added for the analysis of the shells (methods run: r²SCAN) used 18 vCPU-minutes.", "Of these, the runs added for the analysis of the Fermi level (methods run: r²SCAN) used 18 vCPU-minutes.", "A calculation may also rest on runs that weren't added for it."]}}